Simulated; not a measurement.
{"formula": "MgNi6Al3", "space_group": "P2_1/m", "property": "relaxed structure and formation energy", "method": {"name": "r²SCAN", "program": "dft", "known_error": "On alloys and other crystals with few anions or none in our tests, it missed measured formation enthalpies by 0.05 eV per atom and volumes by 1.5% on average. Its competing phases and elements may have used any of our builds. Put on one zero, their energies agreed within 0.13 meV per atom in nine of ten, but about one magnetic run in fifty ended in another state."}, "notes": ["A learned potential took the relaxation's first steps, and DFT finished it. No distortion of lower symmetry was looked for, except any that an order of spins or orbitals brings, so the crystal may be unstable against one.", "The hull is built from a list of measured and predicted phases of these elements, in the same method. Most of those were relaxed by a learned potential and then loosely by DFT, which in a few left the potential's cell as it was.", "In our tests the cohesive energies of 22 transition metals missed by 0.4 eV per atom on average, and a compound carries its elements' errors in proportion.", "The states at the Fermi level are averaged over about 0.1 eV.", "A label such as Ni1 counts that element's sites, in the structure's order.", "The formation energy is relative to hcp Mg, ferromagnetic fcc Ni and fcc Al.", "Our list of phases has no other structure of this formula, so none was compared."], "structure": {"cell": {"a": 7.494, "b": 3.823, "c": 8.299, "beta": 97.66}, "sites": [["Mg", "2e", 0.0568, 0.25, 0.3906], ["Ni", "2e", 0.1627, 0.25, 0.7232], ["Ni", "2e", 0.3705, 0.25, 0.3063], ["Ni", "2e", 0.542, 0.25, 0.8988], ["Ni", "2e", 0.7298, 0.25, 0.4917], ["Ni", "2e", 0.846, 0.25, 0.7961], ["Ni", "2e", 0.9412, 0.25, 0.0881], ["Al", "2e", 0.2458, 0.25, 0.0242], ["Al", "2e", 0.4474, 0.25, 0.6043], ["Al", "2e", 0.654, 0.25, 0.1925]], "relaxed_in": "r²SCAN", "before_relaxation": {"source": "a calculated one from the Alexandria database", "space_group": "P2_1/m", "cell": {"a": 7.513, "b": 3.891, "c": 8.417, "beta": 98.48}, "sites": [["Mg", "2e", 0.0563, 0.25, 0.391], ["Ni", "2e", 0.1636, 0.25, 0.7243], ["Ni", "2e", 0.3702, 0.25, 0.3068], ["Ni", "2e", 0.5414, 0.25, 0.8993], ["Ni", "2e", 0.7296, 0.25, 0.4909], ["Ni", "2e", 0.8455, 0.25, 0.7956], ["Ni", "2e", 0.9404, 0.25, 0.088], ["Al", "2e", 0.2458, 0.25, 0.0241], ["Al", "2e", 0.4481, 0.25, 0.6046], ["Al", "2e", 0.6531, 0.25, 0.193]]}}, "values": {"formation_energy_eV_per_atom": -0.442, "energy_above_hull_meV_per_atom": 39, "cohesive_energy_eV_per_atom": 4.48, "band_gap_eV": 0.0, "states_at_fermi_level_per_eV_per_atom": 0.52, "unenhanced_sommerfeld_coefficient_mJ_per_K2_per_mol_of_atoms": 1.22, "density_g_per_cm3": 6.45, "volume_Å3_per_atom": 11.78, "magnetic_order": "none", "dimensions_of_bonding": 3, "is_polar": false, "nearest_neighbours_Å": {"Ni–Al": 2.4, "Ni–Ni": 2.43, "Mg–Ni": 2.54}, "neighbours": {"Mg": "10 Ni at 2.54 to 2.77 Å and 2 Mg at 2.84 Å", "Ni1 and Ni4": "4 Al at 2.40 to 2.49 Å, 5 Ni at 2.53 to 2.80 Å and 3 Mg at 2.60 to 2.77 Å", "Ni2": "5 Al at 2.40 to 2.46 Å, 1 Mg at 2.54 Å and 6 Ni (2 at 2.58, 2 at 2.70 and 2 at 2.71 Å)", "Ni3": "7 Al at 2.45 to 2.57 Å and 5 Ni (1 at 2.54, 2 at 2.67 and 2 at 2.70 Å)", "Ni5": "8 Ni at 2.43 to 2.59 Å, 2 Al at 2.57 Å and 2 Mg at 2.62 Å [cuboctahedron]", "Ni6": "4 Al (1 at 2.41, 1 at 2.43 and 2 at 2.48 Å), 7 Ni at 2.43 to 2.65 Å and 1 Mg at 2.54 Å [cuboctahedron]", "Al1": "10 Ni at 2.40 to 2.57 Å and 2 Al at 2.80 Å", "Al2 and Al3": "8 Ni at 2.40 to 2.47 Å and 4 Al at 2.72 to 2.80 Å"}, "shortest_distances_of_other_pairs_Å": {"Mg–Al": 3.21}, "lowest_mixture_of_other_formulas": [{"formula": "Ni5Al3", "space_group": "Cmmm", "share_of_atoms": 0.4, "formation_energy_eV_per_atom": -0.559, "structure_is_from": "the Materials Project"}, {"formula": "Ni2Al", "space_group": "Pmma", "share_of_atoms": 0.3, "formation_energy_eV_per_atom": -0.515, "structure_is_by_analogy": true}, {"formula": "Mg2Ni3Al", "space_group": "P6_3/mmc", "share_of_atoms": 0.3, "formation_energy_eV_per_atom": -0.345, "structure_is_from": "OQMD"}], "energy_above_that_mixture_meV_per_atom": 39}, "notes_on_the_results": {"notes": ["The relaxed crystal is itself among the listed phases, one from Alexandria.", "No lower state came from starting with parallel or opposed spins."]}, "run_times": {"relaxation_and_ground_state": ["The learned potential PET-OMat, first guess at the structure, which DFT may not use (20 atoms): 9 s on 4 vCPUs (AMD EPYC).", "r²SCAN single point (20 atoms, 36 k-points, spin-polarised): 25 s on 4 vCPUs (AMD EPYC).", "r²SCAN single point, 12 runs (20 atoms): from 8 s (150 k-points, light settings) to 33 s (150 k-points, spin-polarised, light settings) on 16 vCPUs, summing to 4.1 min.", "r²SCAN relaxation (20 atoms, 150 k-points, 5 steps): 15 s on 16 vCPUs (AMD EPYC).", "r²SCAN single point with band energies (20 atoms, 200 k-points, bands at 265 k-points): 33 s on 16 vCPUs (Intel Xeon).", "Together these used 80 vCPU-minutes."]}}